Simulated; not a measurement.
{"formula": "Er4I5", "space_group": "C2/m", "property": "orbital make-up of the electronic states", "method": {"name": "r²SCAN+rVV10, with Löwdin's projections of the states", "program": "our DFT code", "known_error": "In our tests on 61 crystals, our DFT code and VASP agreed within 0.05 eV on a centre and 1 point on a share nine times in ten, but another choice of orbitals often changes a share by 10 to 60% of itself, and typically moves a centre by 0.1 eV, or by 0.3 for an early metal's d and 0.7 for a metal's p."}, "notes": ["Our DFT code projects the states on free atoms' orbitals, made orthogonal by Löwdin's method, and our own script averages over energy, so counts and shares are approximate.", "The values leave out spin–orbit coupling.", "The remaining notes are on the crystal's structure and ground state.", "Er is calculated as trivalent, with its 4f electrons held in the core, so their moment and levels are left out. Its PAW file is pslibrary's, regenerated with an added f projector that was set by agreement with VASP.", "Without a U, r²SCAN+rVV10 can turn an insulating oxide or halide with moments into a metal.", "The ground state's values with spin–orbit coupling are our DFT code's without it, plus the changes that VASP finds in r²SCAN, since our DFT code can't add it with our PAW files that hold 4f electrons in the core.", "r²SCAN+rVV10 can give a metal moments that are too large, or that the real one lacks, and can choose the wrong order."], "caution": "The crystal's structure or ground state is in some doubt; see the notes after the results.", "structure": {"cell": {"a": 18.385, "b": 3.911, "c": 8.506, "beta": 103.34}, "sites": [["Er", "4i", 0.134, 0, 0.5646], ["Er", "4i", 0.4972, 0, 0.6974], ["I", "2a", 0, 0, 0], ["I", "4i", 0.3233, 0, 0.6785], ["I", "4i", 0.3337, 0, 0.1514]], "relaxed_in": "r²SCAN+rVV10", "starting_structure": "a calculated one from the Materials Project"}, "values": {"filled_shells": null, "shares_at_the_fermi_level_percent": null}, "ground_state": {"method": "r²SCAN+rVV10", "program": "our DFT code", "energy_above_hull_meV_per_atom": 62, "magnetic_order_without_4f_moments": "antiferromagnetic", "kind_of_order_is_decided_in_this_method": false}, "notes_on_the_results": {"notes": ["A run for this analysis departs from the ground state's: a moment differs by 0.22 μB. So one of the two isn't converged, or they are in different states. For that reason its figures, which follow, don't count as the crystal's values. Filled states per atom, of the shells that this analysis covers, with their centre, and in brackets their mean energies around the 10% and the 90% mark: Er 5d, 2.1 electrons at −2.21 eV (−8.35 to −0.14); I 5p, 5.2 electrons at −4.52 eV (−5.93 to −3.16). Energies are from the Fermi level, and states are counted down to −17 eV. A shell may have gaps between its marks, and a little weight in a distant band can pull either one far out. The d shell of Er is wide enough to take in part of its neighbours' states, so its count can be too high.", "A run for this analysis departs from the ground state's: a moment differs by 0.22 μB. So one of the two isn't converged, or they are in different states. For that reason its figures, which follow, don't count as the crystal's values. States at the Fermi level, per eV and per atom of each element: Er 5d 0.555 and I 5p 0.036. So the states there are 85% Er 5d, 7% I 5p and 8% in other orbitals. The d shell of Er is wide enough to take in part of its neighbours' states, so its share can be too high. All the states, of both spins, per eV and atom: 0.289 at the Fermi level. Below it they average 0.850 over 0.3 eV and 0.413 over 1.5 eV, and above it 0.516 and 0.463. Averaged over about 0.1 eV, the curve that gives those means has 0.659 at its own Fermi level, so the figures at the Fermi level depend much on how the states are smeared and sampled. Within 1.5 eV of the Fermi level, and averaged over about 0.1 eV, that density is highest (1.04) at −0.35 eV, and stays above half of that from −0.53 to +0.08 eV. It is lowest (0.055) at −1.00 eV.", "The remaining notes are on the crystal's structure and ground state.", "Started from a learned potential's guess instead, DFT relaxes the crystal into another form, with space group C2/m and 36.71 Å³ per atom, which is 10 meV per atom lower.", "Another structure of this formula, one from the Materials Project in space group C2/m too but 10% larger in volume, lies 10 meV per atom below the crystal.", "The magnetic order is undecided, since the lowest states are too close to rank with confidence."]}, "run_times": {"this_property": ["Our DFT code, r²SCAN+rVV10 single point with density of states, 3 runs (18 atoms, 1,156-point k-mesh for the density of states, spin-polarised): from 8.0 min to 12 min (both of those: 784 k-points) on 32 vCPUs (AMD EPYC), summing to 31 min."]}}